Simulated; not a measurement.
{"material": "Hf0.5Zr0.5O2 with Mg on 3.12% of the cation sites and compensating vacancies on 1.56% of the O sites, as a (111) film at +3% biaxial strain", "series": ["Hf0.5Zr0.5O2 with 1 X on cation sites and 1 anion vacancy, in a cell of 32 formula units, as a (111) film at +3% strain: the element X changes", "Hf0.5Zr0.5O2 with 1 Mg on cation sites and 1 anion vacancy, in a cell of 32 formula units, as a (111) film: the strain changes", "Fluorite oxides with 1 Mg on cation sites and 1 anion vacancy, in a cell of 32 formula units, as a (111) film at +3% strain: the host changes"], "method": "Plane-wave PAW DFT in our DFT code, with static nuclei, in a neutral periodic cell of 32 formula units, Zr16Hf15MgO63. Structures were searched with the learned potential PET-MAD, which also proposed the steps, and relaxed on r²SCAN+rVV10's forces at the k-point (¼, ¼, ¼). Values in r²SCAN, PBEsol and LDA are each relaxed again in that functional, on its own lattice, and HSE06's are single points on the r²SCAN+rVV10 structures. Energies, gaps and charges are taken on four k-points that include Γ, after a search for lower electronic states, which also tries spin in the main method, and in the others if the gap is narrow. A gap is between the last filled and the first empty level there, a defect's included. The smooth cutoff is centred at 570 eV, or 510 eV in HSE06. The film is a bulk cell with no surfaces, whose plane is held at this strain from the same composition's stress-free polar phase (positive is tensile). It can stretch and shear out of that plane. The polar phase's long axis is a, its polar and spacer layers alternate along b, and its polar axis is c. Space groups are those of the pure oxides. The starting state was tested for a plateau by relaxing its atoms further, towards 0.001 eV/Å, and then its cell if they moved, and any fall of over 0.5 meV per formula unit was kept. The reversed states and any minimum on a route weren't tested so. The cations are in one fixed quasi-random arrangement. Coordinations are Hoppe's effective ones, with their weighted bond lengths. The dopants' and vacancies' sites aren't searched again in the reversed state, so it can differ in energy. Uniform reversal is a climbing elastic band on which the rows of anions along c are held in step, as is the ions' net shift along a and b. The atoms are otherwise free. A barrier is its top over the starting state. That top wasn't tested for a second unstable direction, so a lower way may lie beside it. The polarisation is half the charge that a reversal moves along c, by Berry phases. Those phases, and the images' and the reversed state's energies, are at (¼, ¼, ¼). The steepest slope is the field along c at which the band's own path would run downhill throughout. Nothing is relaxed in a field, so it only estimates the intrinsic coercive field. Real films switch by nuclei and moving walls, at lower fields. The free path holds no atoms, and its barrier depends on the cell's size. It was searched with PET-MAD, on which its way between the saddles rests. The other methods have only the saddle that is highest in the main one.", "known_errors": ["The checks against measurements give mean differences, for r²SCAN+rVV10 unless another method is named. Our marks were set beforehand. A value's is in brackets, and changes between compositions or stresses have to be within 50% of their size, with 80% going the right way.", "The polarisation by the tetragonal route, against spontaneous ones inferred from Y-doped HfO2 films: 12% off on 3 values (mark 20%). This met our marks.", "That polarisation, against √3 times the remanent one of (111) HfO2 films with Ce, Y or Zr: 2.1 times as large on 5 values (mark 20%); the changes are 46% off; 2 of 2 go the right way. This missed our marks. A remanent value counts only the part of a film that is polar and switches.", "The steepest slope of a uniform reversal's energy against its polarisation, on the route where it's least, against the coercive fields along c of (111) HfO2 films with Ce, Y or Zr: 7.7 times as large on 5 values (mark 50%). This missed our marks. Films switch by nuclei and moving walls.", "Barriers have no measured values. Other dopants weren't checked, nor the effects of vacancies or strain.", "VASP's r²SCAN+rVV10 differs by 4% on 22 barriers (of 74 meV per formula unit on average).", "In undoped crystals, on 24 barriers (of 106 meV per formula unit on average), the differences from the RPA are 5% for r²SCAN+rVV10, 7% for r²SCAN, 5% for PBEsol, 9% for LDA and 12% for HSE06.", "The free path is searched twice, the second time harder, and the lower sound one is kept. ", "Our DFT code warns that the Berry phases' mesh is coarse, but 2×2×4 k-points changed 15 polarisations by 0.3% at most.", "Another quasi-random arrangement of the dopants changed 48 uniform barriers by 11% on average, and 37 meV per formula unit at most."], "starting_state": {"r²SCAN+rVV10": {"a_b_c_A": [5.313, 5.106, 5.116], "angles_deg": [92.2, 92.2, 91.9], "volume_per_cation_site_A3": 34.62, "by_element": {"Mg": {"coordination": 5.2, "bond_A": 2.121, "bader_charge_e": 1.77}, "Hf": {"coordination": 6.5, "bond_A": 2.138, "bader_charge_e": 2.73}, "Zr": {"coordination": 6.4, "bond_A": 2.151, "bader_charge_e": 2.69}, "O": {"coordination": 3.3, "bond_A": 2.145, "bader_charge_e": -1.36}}, "mean_anion_shifts_from_fluorite_A": {"tetragonal_along_a": 0.36, "polar_along_c": 0.23, "antipolar_along_c": 0.235}, "mean_stress_in_the_plane_GPa": 8.8}, "gap_eV": {"r²SCAN+rVV10": 4.12, "HSE06": 5.27}}, "uniform_reversal": {"by the tetragonal structure": {"motion": "The threefold oxygens go back through their fluorite sites, and the same layers end polar.", "no_band_to_a_reversed_state": "In r²SCAN+rVV10 the reversed state relaxed to a structure nearer to the tetragonal phase. It ended 0.29 Å rms from the pure tetragonal phase, with 0 atoms over 0.7 Å from its sites, and 38% of the way to the polar phase.", "r²SCAN+rVV10": {"tetragonal_minimum": "a distorted one, in which only 33% of the Hf and Zr that could have eight bonds keep them", "anions'_mean_travel_against_the_cations_A": 0.236, "effective_charge_of_an_anion_over_that_travel_e": -1.95, "images": {"charge_switched_uC_per_cm2": [0.0, 5.9, 12.0, 18.2, 28.5, 36.6, 41.8], "largest_force_left_eV_per_A": 0.07}}, "top": {"r²SCAN+rVV10": {"a_b_c_A": [5.281, 5.111, 5.117], "angles_deg": [92.1, 92.5, 92.2], "volume_per_cation_site_A3": 34.44, "by_element": {"Mg": {"coordination": 4.8, "bond_A": 2.096, "bader_charge_e": 1.77}, "Hf": {"coordination": 6.2, "bond_A": 2.122, "bader_charge_e": 2.73}, "Zr": {"coordination": 6.2, "bond_A": 2.141, "bader_charge_e": 2.69}, "O": {"coordination": 3.2, "bond_A": 2.132, "bader_charge_e": -1.36}}, "mean_anion_shifts_from_fluorite_A": {"tetragonal_along_a": 0.335, "polar_along_c": 0.124, "antipolar_along_c": 0.132}, "mean_stress_in_the_plane_GPa": 5.9}, "gap_eV": {"r²SCAN+rVV10": 4.38, "HSE06": 5.53}}}, "with the layers changing roles": {"motion": "The spacer layers turn polar as the polar ones turn into spacers. Halfway is the Pbcn structure, or the tetragonal one where the antipolar shift vanishes.", "HSE06_along_the_band": {"about": "The r²SCAN+rVV10 top is image 8, where the start is 0. HSE06 was run on each inner image whose r²SCAN+rVV10 energy over the start is positive and exceeds 80% of HSE06's at that top, and its highest counts as its top. Its own path wasn't relaxed."}, "another_way": "In r²SCAN+rVV10 this band keeps an antipolar shift halfway, as the Pbcn structure does. A second band to the same state, begun by the tetragonal structure, has a barrier of 24.3 meV per formula unit. So this route's other values aren't for the lowest way to that state. It's also under the other routes' barriers to reversal.", "polarisation_uC_per_cm2": {"r²SCAN+rVV10": 40.5, "r²SCAN": 37.0, "PBEsol": 41.1, "LDA": 44.1}, "steepest_slope_as_a_field_there_and_back_MV_per_cm": {"r²SCAN+rVV10": [11.4, 10.0], "r²SCAN": [7.9, 7.1], "PBEsol": [11.5, 10.1]}, "no_field": "In LDA the band takes another way, or is too irregular for one.", "antipolar_shift_near_halfway_A": {"r²SCAN+rVV10": 0.34, "r²SCAN": 0.35, "PBEsol": 0.34, "LDA": 0.03}, "r²SCAN+rVV10": {"polarisation_normal_to_the_film_uC_per_cm2": 22.8, "anions'_mean_travel_against_the_cations_A": 0.457, "effective_charge_of_an_anion_over_that_travel_e": -1.95, "images": {"charge_switched_uC_per_cm2": [0.0, 6.8, 14.0, 21.3, 28.1, 34.4, 40.7, 45.4, 49.2, 57.7, 65.4, 73.2, 81.1], "largest_force_left_eV_per_A": 0.03}}, "top": {"r²SCAN+rVV10": {"a_b_c_A": [5.497, 5.067, 5.173], "angles_deg": [92.0, 89.5, 90.2], "volume_per_cation_site_A3": 36.0, "by_element": {"Mg": {"coordination": 4.9, "bond_A": 2.064, "bader_charge_e": 1.76}, "Hf": {"coordination": 5.7, "bond_A": 2.089, "bader_charge_e": 2.73}, "Zr": {"coordination": 5.7, "bond_A": 2.106, "bader_charge_e": 2.69}, "O": {"coordination": 2.9, "bond_A": 2.098, "bader_charge_e": -1.36}}, "mean_anion_shifts_from_fluorite_A": {"tetragonal_along_a": 0.471, "polar_along_c": -0.051, "antipolar_along_c": 0.295}, "mean_stress_in_the_plane_GPa": 4.6}, "gap_eV": {"r²SCAN+rVV10": 4.28, "HSE06": 5.46}}}, "across the cation planes": {"motion": "The threefold oxygens go on through a plane of cations, by the Pbcm structure. That moves charge the opposite way to the other two routes.", "polarisation_uC_per_cm2": {"r²SCAN+rVV10": 73.5, "r²SCAN": 76.2, "PBEsol": 73.2, "LDA": 72.2}, "steepest_slope_as_a_field_there_and_back_MV_per_cm": {"r²SCAN+rVV10": [17.1, 16.4], "r²SCAN": [17.2, 16.9], "PBEsol": [16.9, 16.6], "LDA": [18.2, 18.0]}, "r²SCAN+rVV10": {"polarisation_normal_to_the_film_uC_per_cm2": 41.3, "anions'_mean_travel_against_the_cations_A": 0.803, "effective_charge_of_an_anion_over_that_travel_e": -2.01, "images": {"charge_switched_uC_per_cm2": [0.0, 9.2, 20.9, 35.0, 52.2, 71.1, 90.8, 109.3, 124.9, 137.5, 147.0], "largest_force_left_eV_per_A": 0.05}}, "top": {"r²SCAN+rVV10": {"a_b_c_A": [5.335, 5.054, 5.081], "angles_deg": [93.2, 92.3, 92.2], "volume_per_cation_site_A3": 34.14, "by_element": {"Mg": {"coordination": 5.0, "bond_A": 2.086, "bader_charge_e": 1.77}, "Hf": {"coordination": 6.2, "bond_A": 2.135, "bader_charge_e": 2.72}, "Zr": {"coordination": 5.9, "bond_A": 2.134, "bader_charge_e": 2.67}, "O": {"coordination": 3.1, "bond_A": 2.124, "bader_charge_e": -1.35}}, "mean_anion_shifts_from_fluorite_A": {"tetragonal_along_a": 0.329, "polar_along_c": 0.615, "antipolar_along_c": 0.616}, "mean_stress_in_the_plane_GPa": 9.8}, "gap_eV": {"r²SCAN+rVV10": 4.0, "HSE06": 5.04}}}}, "easiest_uniform_route": {"r²SCAN+rVV10": "with the layers changing roles", "r²SCAN": "with the layers changing roles", "PBEsol": "with the layers changing roles", "HSE06": "with the layers changing roles", "note": "r²SCAN+rVV10 counts the second band with the layers changing roles. The other methods have only the first bands."}, "r²SCAN+rVV10_structure_at_the_top_with_the_layers_changing_roles": {"cell_A": [[10.99, -0.246, -0.113], [0.193, 10.132, -0.113], [0.193, -0.246, 10.341]], "fractional_positions": {"Mg": "0.0452 0.0129 0.0244", "Hf": "0.0292 0.0023 0.5153; 0.9779 0.2504 0.7694; 0.0298 0.4926 0.5096; 0.9767 0.7562 0.2648; 0.2754 0.2532 0.5173; 0.2697 0.7581 0.5229; 0.4766 0.2463 0.2669; 0.4760 0.2526 0.7688; 0.5218 0.4906 0.0257; 0.5254 0.4960 0.5226; 0.4762 0.7438 0.2664; 0.7216 0.0028 0.7641; 0.7741 0.2478 0.0190; 0.7778 0.2521 0.5199; 0.7536 0.7444 0.0310", "Zr": "0.9792 0.2415 0.2569; 0.0160 0.4951 0.0251; 0.9930 0.7335 0.7453; 0.2265 0.9966 0.2638; 0.2192 0.0016 0.7702; 0.2679 0.2528 0.0191; 0.2291 0.5051 0.2616; 0.2227 0.4961 0.7715; 0.2605 0.7579 0.0175; 0.5244 0.9947 0.0187; 0.5223 0.9972 0.5174; 0.4768 0.7462 0.7665; 0.7277 0.9997 0.2652; 0.7289 0.4953 0.2754; 0.7285 0.5026 0.7752; 0.7681 0.7579 0.5248", "O": "0.1730 0.1178 0.1165; 0.0775 0.1115 0.3599; 0.1767 0.1110 0.6064; 0.0752 0.1127 0.8551; 0.0890 0.3786 0.1676; 0.1756 0.3897 0.4201; 0.0839 0.3792 0.6642; 0.1606 0.3779 0.9168; 0.1679 0.6105 0.1062; 0.0722 0.6115 0.3554; 0.1593 0.6242 0.6214; 0.0700 0.6034 0.8632; 0.0914 0.8737 0.1649; 0.1689 0.8825 0.4162; 0.0908 0.8778 0.6562; 0.1481 0.8727 0.9082; 0.4212 0.1363 0.1076; 0.3279 0.1398 0.3588; 0.4249 0.1445 0.6069; 0.3263 0.1418 0.8584; 0.3406 0.3696 0.1678; 0.4210 0.3662 0.4206; 0.3358 0.3711 0.6686; 0.4114 0.3740 0.9161; 0.4131 0.6296 0.1144; 0.3230 0.6445 0.3621; 0.4152 0.6363 0.6088; 0.3215 0.6438 0.8580; 0.3422 0.8704 0.1639; 0.4167 0.8663 0.4167; 0.3409 0.8758 0.6666; 0.4136 0.8690 0.9156; 0.6703 0.1103 0.1102; 0.5740 0.1057 0.3557; 0.6746 0.1117 0.6056; 0.5727 0.1080 0.8566; 0.5878 0.3727 0.1692; 0.6694 0.3807 0.4239; 0.5838 0.3845 0.6740; 0.6649 0.3807 0.9199; 0.6641 0.6045 0.1200; 0.5722 0.6075 0.3641; 0.6691 0.6146 0.6181; 0.5776 0.6169 0.8747; 0.5913 0.8643 0.1583; 0.6682 0.8819 0.4154; 0.5912 0.8751 0.6632; 0.6808 0.8888 0.9202; 0.9183 0.1373 0.1039; 0.8278 0.1389 0.3587; 0.9241 0.1409 0.6075; 0.8252 0.1404 0.8552; 0.8405 0.3740 0.1637; 0.9171 0.3681 0.4152; 0.8333 0.3709 0.6714; 0.9095 0.3722 0.9153; 0.9127 0.6400 0.1107; 0.8209 0.6461 0.3615; 0.9173 0.6301 0.6028; 0.8303 0.6604 0.8643; 0.8363 0.8679 0.1624; 0.9168 0.8708 0.4224; 0.8441 0.8670 0.6860"}}, "notes_on_the_results": {"doubts": ["In LDA the band with the layers changing roles settled on another way than in r²SCAN+rVV10, so its top (26.8 meV per formula unit) isn't counted as this route's barrier."]}, "run_times": ["tighter r²SCAN+rVV10 relaxations of the phases in our DFT code, 6 runs (95 atoms): 72 to 326 s each on 8 vCPUs (AMD EPYC, Intel Xeon).", "one route's r²SCAN+rVV10 relaxations and elastic bands in our DFT code, with starts and steps from PET-MAD, 4 runs (95 atoms): 937 to 1,593 s each on 8 vCPUs (AMD EPYC, Intel Xeon).", "a search for paths with PET-MAD, and its r²SCAN+rVV10 saddles in our DFT code, 2 runs (95 atoms): 1,168 to 1,211 s each on 16 vCPUs (AMD EPYC, Intel Xeon).", "r²SCAN+rVV10 single points in our DFT code, with a search for lower electronic states and Bader charges (95 atoms): 3,527 s on 8 vCPUs (Intel Xeon).", "the phases, bands and saddle relaxed again in r²SCAN, in our DFT code, with steps from PET-MAD (95 atoms): 1,535 s on 8 vCPUs (Intel Xeon).", "tighter r²SCAN relaxations of the phases in our DFT code (95 atoms): 548 s on 8 vCPUs (Intel Xeon).", "r²SCAN single points in our DFT code, with a search for lower electronic states (95 atoms): 2,921 s on 8 vCPUs (Intel Xeon).", "the phases, bands and saddle relaxed again in PBEsol, in our DFT code, with steps from PET-MAD (95 atoms): 1,049 s on 8 vCPUs (AMD EPYC).", "tighter PBEsol relaxations of the phases in our DFT code (95 atoms): 383 s on 8 vCPUs (Intel Xeon).", "PBEsol single points in our DFT code, with a search for lower electronic states (95 atoms): 435 s on 8 vCPUs (Intel Xeon).", "the phases, bands and saddle relaxed again in LDA, in our DFT code, with steps from PET-MAD (95 atoms): 2,932 s on 8 vCPUs (Intel Xeon).", "tighter LDA relaxations of the phases in our DFT code (95 atoms): 168 s on 8 vCPUs (AMD EPYC).", "LDA single points in our DFT code, with a search for lower electronic states (95 atoms): 429 s on 8 vCPUs (Intel Xeon).", "HSE06 single points in our DFT code, with a search for lower electronic states (95 atoms): 5,591 s on 16 vCPUs (Intel Xeon).", "r²SCAN+rVV10 single points in our DFT code, with a search for lower electronic states and Berry phases (95 atoms): 2,806 s on 8 vCPUs (Intel Xeon).", "r²SCAN single points in our DFT code, with a search for lower electronic states and Berry phases (95 atoms): 2,210 s on 8 vCPUs (Intel Xeon).", "PBEsol single points in our DFT code, with a search for lower electronic states and Berry phases (95 atoms): 379 s on 8 vCPUs (Intel Xeon).", "LDA single points in our DFT code, with a search for lower electronic states and Berry phases (95 atoms): 433 s on 8 vCPUs (AMD EPYC).", "r²SCAN+rVV10 single points in our DFT code, with a search for lower electronic states (95 atoms): 133 s on 8 vCPUs (AMD EPYC).", "HSE06 single points in our DFT code, with a search for lower electronic states (95 atoms): 95 s on one H100."]}